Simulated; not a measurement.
{"formula": "La2AgSnSe5", "space_group": "Cmc2_1", "property": "Bader charges", "method": {"name": "r²SCAN+rVV10, with Bader's analysis of the density", "program": "our DFT code", "known_error": "In our tests on over 100 crystals, our DFT code's and VASP's mean charges of an element differed by 0.01 e in the median, and by about 0.3 e at most, in perchlorates, where our DFT code's match a calculation with all the electrons."}, "notes": ["Sites are numbered by element in the order of the structure's list, and are given only where an element's atoms differ by 0.05 e or more.", "A Bader charge is not an oxidation state: in a salt it's usually smaller, and in an alloy it also counts how the atoms share the space.", "Our own script averages the atoms' charges, and gives any maximum of the density on a bond between two like atoms of a non-metal or metalloid to those atoms.", "Electrons between the atoms, as in an electride, count as an atom's unless the density has a maximum there.", "The values leave out spin–orbit coupling."], "structure": {"cell": {"a": 4.169, "b": 17.696, "c": 12.481}, "sites": [["Ag", "4a", 0, 0.0053, 0], ["La", "4a", 0, 0.3772, 0.1763], ["La", "4a", 0, 0.3868, 0.7944], ["Sn", "4a", 0, 0.3076, 0.4776], ["Se", "4a", 0, 0.0028, 0.2024], ["Se", "4a", 0, 0.1475, 0.4816], ["Se", "4a", 0, 0.2001, 0.1411], ["Se", "4a", 0, 0.2131, 0.8183], ["Se", "4a", 0, 0.4511, 0.4026]], "relaxed_in": "r²SCAN+rVV10", "starting_structure": "a calculated one from the Alexandria database"}, "values": {"mean_charges_e": {"Ag": 0.22, "La": 1.83, "Sn": 1.09, "Se": -0.99}, "charges_of_unlike_sites_e": {"Se1": -1.06, "Se2": -1.1, "Se3": -0.98, "Se4": -1.01, "Se5": -0.82}, "mean_basin_volumes_Å3": {"Ag": 20.5, "La": 22.0, "Sn": 20.6, "Se": 29.0}}, "ground_state": {"method": "r²SCAN+rVV10", "program": "our DFT code", "energy_above_hull_meV_per_atom": 97, "magnetic_order": "none"}, "run_times": {"this_property": ["Our DFT code, r²SCAN+rVV10 single point with Bader charges (18 atoms, 180 k-points): 65 s on 16 vCPUs (Intel Xeon)."]}}